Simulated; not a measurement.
{"material": "monolayer InSe on IrTe₂", "family": "contacts to monolayer semiconductors", "design": {"channel": "InSe", "contact": "IrTe2", "face": null}, "system": "monolayer InSe on IrTe₂", "channel": "InSe", "contact": "IrTe₂", "contact_structure": "1T", "contact_face": "(0001)", "method": "One unstrained sheet on a slab of the contact, relaxed in r²SCAN+rVV10 by our DFT code, with 0.1 eV of Gaussian smearing, from a structure that the learned potential PET-MAD had chosen and relaxed. The Fermi level and the electrostatic potential are from r²SCAN+rVV10 single points in our DFT code. The work of separation is from r²SCAN+rVV10 single points on the whole and its two parts, in our DFT code. The free sheet's HSE06 band edges, from our DFT code, with corrections for spin–orbit coupling and the k-mesh from r²SCAN+rVV10 in VASP 6.6.1 (our patched build), are placed by the electrostatic potential at the sheet's innermost atoms. The values are the cells' weighted mean. The contact's top face has distorted and its underside hasn't, so the change in the vacuum level is counted from that top face, with the sheet removed and the contact's atoms left in place. That face's work function is from a single point on each bare slab, in r²SCAN+rVV10 in our DFT code, and wasn't checked against experiment.", "check_against_measurements": {"summary": "Against published spectra of 18 monolayers on clean conductors (such as those of Bruix et al.), hole barriers were 0.20 eV off (root mean square, and 0.64 at worst), and the change from one channel to another 0.13 eV off, while three monolayer transistors' electron barriers (Xing et al. and Liu et al.) were 0.16 to 0.63 eV under the calculated ones. The change from one contact to another is much less sure: in those spectra it was 0.23 eV off, no better than predicting no change (0.20), and in devices, mostly of thicker flakes that were calculated as one sheet, it was 0.34 eV off against 0.42, a gain that rests on one laboratory's series, with only 5 of 14 large calculated changes measured at half their size or more. One more measured contact gave no result, as its relaxation didn't settle. A later comparison, with one spectrum each of MoSSe, WSSe, PtTe₂, phosphorene, arsenene and PbI₂ (such as that of Sakano et al.), was worse: their hole barriers were 0.38 eV off (0.73 for phosphorene), and a change of channel 0.41 eV, against 0.73 for predicting none. Beyond those, only the dichalcogenides of Mo and W, PtSe₂, InSe and GaSe were compared. The other properties, the metallic compounds and most of the other contacts weren't.", "properties": {"electron barrier": {"bar": "missed, with an error of 0.23 eV in a change of contact in spectra, against 0.20 for predicting no change, though it met the bar in devices and, over all the spectra, for a change of channel", "least_change_taken_as_resolved": "0.45 eV"}, "hole barrier": {"bar": "missed, with an error of 0.23 eV in a change of contact in spectra, against 0.20 for predicting no change, though it met the bar in devices and, over all the spectra, for a change of channel", "least_change_taken_as_resolved": "0.45 eV"}}, "failed": {"a barrier's change between two contacts, against spectra": "an error in a change of 0.23 eV, against a bar of 0.40 and 0.20 for predicting no change, though it beat that against devices"}}, "limits": "This is an ideal, clean and static contact to an undoped sheet, unlike a metal that is evaporated straight onto one. The free sheet's edges are moved rigidly, which leaves out the contact's screening of the gap and the mixing of their states. Barriers read from transistors can be far lower. Only pure Fe, Co and Ni have spin, and no charge density wave is looked for, though a contact's free top layer can relax into one. The sheet can shift one thin slab's work function by up to about 0.3 eV.", "definitions": "The electron barrier is the sheet's conduction edge less the Fermi level, and the hole barrier the Fermi level less its valence edge. The spacing is between the two facing planes of atoms. The work of separation parts the two without letting either relax.", "free_sheet": {"structure": "GaSe type", "lattice_A": [4.007, 4.007], "ionisation_energy_eV": 6.473, "electron_affinity_eV": 4.061}, "values": {"electron_barrier_eV": 0.715, "hole_barrier_eV": 1.697, "work_function_of_slab_underside_eV": 5.073, "work_function_of_bare_top_face_eV": 4.922, "vacuum_level_change_on_adding_sheet_eV": -0.126, "rigid_work_of_separation_J_per_m2": 0.333, "spacing_between_outer_planes_A": 3.16}, "cells": [{"contact_thickness": "2 layers", "contact_strains": [0.0164, 0.0164], "area_A2": 13.91, "weight": 0.588, "values": {"electron_barrier_eV": 0.697, "hole_barrier_eV": 1.715, "work_function_of_slab_underside_eV": 5.037, "work_function_of_bare_top_face_eV": 4.974, "vacuum_level_change_on_adding_sheet_eV": -0.194, "rigid_work_of_separation_J_per_m2": 0.384, "spacing_between_outer_planes_A": 2.975}, "largest_force_eV_per_A": 0.022, "structure_from_learned_potential": {"cell_A": [[4.007, 0.0, 0.0], [-2.004, 3.47, 0.0], [0.0, 0.0, 30.298]], "symbols": ["In", "In", "Se", "Se", "Te", "Ir", "Te", "Te", "Ir", "Te"], "positions_A": [[2.003, 3.485, 22.01], [2.003, 3.483, 19.208], [2.003, 5.798, 23.298], [2.003, 5.797, 17.923], [0.0, 0.0, 14.949], [2.004, 1.157, 13.638], [0.0, 2.314, 12.292], [0.0, 0.0, 9.656], [2.004, 1.157, 8.355], [0.0, 2.314, 7.0]]}, "structure_after_dft": {"cell_A": [[4.007, 0.0, 0.0], [-2.004, 3.47, 0.0], [0.0, 0.0, 30.298]], "symbols": ["In", "In", "Se", "Se", "Te", "Ir", "Te", "Te", "Ir", "Te"], "positions_A": [[2.001, 3.479, 21.988], [2.001, 3.478, 19.204], [2.001, 5.793, 23.262], [2.001, 5.792, 17.925], [-0.002, 0.001, 14.95], [2.002, 1.158, 13.676], [-0.002, 2.315, 12.304], [0.0, 0.0, 9.672], [2.004, 1.157, 8.322], [0.0, 2.314, 7.009]]}}, {"contact_thickness": "2 layers", "contact_strains": [-0.0234, -0.0234], "area_A2": 166.87, "weight": 0.412, "values": {"electron_barrier_eV": 0.74, "hole_barrier_eV": 1.672, "work_function_of_slab_underside_eV": 5.124, "work_function_of_bare_top_face_eV": 4.848, "vacuum_level_change_on_adding_sheet_eV": -0.029, "rigid_work_of_separation_J_per_m2": 0.26, "spacing_between_outer_planes_A": 3.425}, "largest_force_eV_per_A": 0.011, "structure_from_learned_potential": {"cell_A": [[0.0, 13.881, 0.0], [-12.021, -6.941, 0.0], [0.0, 0.0, 31.19]], "symbols": ["In", "In", "Se", "Se", "In", "In", "Se", "Se", "In", "In", "Se", "Se", "In", "In", "Se", "Se", "In", "In", "Se", "Se", "In", "In", "Se", "Se", "In", "In", "Se", "Se", "In", "In", "Se", "Se", "In", "In", "Se", "Se", "In", "In", "Se", "Se", "In", "In", "Se", "Se", "In", "In", "Se", "Se", "Te", "Te", "Te", "Te", "Te", "Te", "Te", "Te", "Te", "Te", "Te", "Te", "Te", "Ir", "Ir", "Ir", "Ir", "Ir", "Ir", "Ir", "Ir", "Ir", "Ir", "Ir", "Ir", "Ir", "Te", "Te", "Te", "Te", "Te", "Te", "Te", "Te", "Te", "Te", "Te", "Te", "Te", "Te", "Te", "Te", "Te", "Te", "Te", "Te", "Te", "Te", "Te", "Te", "Te", "Te", "Ir", "Ir", "Ir", "Ir", "Ir", "Ir", "Ir", "Ir", "Ir", "Ir", "Ir", "Ir", "Ir", "Te", "Te", "Te", "Te", "Te", "Te", "Te", "Te", "Te", "Te", "Te", "Te", "Te"], "positions_A": [[-14.624, 2.408, 22.908], [-14.607, 2.401, 20.113], [-14.625, 4.73, 24.179], [-14.629, 4.744, 18.874], [-10.621, 2.422, 22.888], [-10.622, 2.431, 20.083], [-10.618, 4.727, 24.19], [-10.625, 4.746, 18.783], [-12.615, 5.894, 22.905], [-12.605, 5.909, 20.108], [-12.633, 8.213, 24.176], [-12.641, 8.209, 18.796], [-14.637, 9.363, 22.883], [-14.642, 9.364, 20.082], [-14.626, 11.677, 24.166], [-14.636, 11.669, 18.777], [-8.622, 5.88, 22.888], [-8.615, 5.873, 20.083], [-8.636, 8.19, 24.182], [-8.605, 8.18, 18.796], [-10.626, 9.351, 22.878], [-10.618, 9.346, 20.074], [-10.636, 11.663, 24.164], [-10.622, 11.649, 18.774], [-12.627, 12.826, 22.863], [-12.623, 12.818, 20.058], [-12.614, 15.127, 24.173], [-12.61, 15.151, 18.794], [-4.619, 5.878, 22.888], [-4.612, 5.86, 20.086], [-4.609, 8.188, 24.185], [-4.586, 8.188, 18.826], [-6.622, 9.339, 22.91], [-6.609, 9.317, 20.114], [-6.634, 11.661, 24.182], [-6.62, 11.637, 18.85], [-8.632, 12.825, 22.89], [-8.644, 12.813, 20.09], [-8.628, 15.135, 24.182], [-8.637, 15.125, 18.796], [-4.623, 12.831, 22.922], [-4.633, 12.827, 20.134], [-4.619, 15.157, 24.181], [-4.646, 15.133, 18.831], [-6.632, 16.304, 22.897], [-6.649, 16.296, 20.096], [-6.62, 18.614, 24.187], [-6.62, 18.598, 18.784], [0.031, -0.022, 15.462], [-0.9, 3.738, 15.517], [-3.639, 1.067, 15.422], [-6.461, -1.557, 15.396], [-9.254, -4.229, 15.483], [-1.874, 7.449, 15.467], [-4.61, 4.812, 15.499], [-7.359, 2.165, 15.484], [-10.169, -0.51, 15.492], [-2.771, 11.193, 15.386], [-5.581, 8.56, 15.433], [-8.329, 5.882, 15.519], [-11.097, 3.17, 15.492], [-1.465, 1.617, 14.01], [-2.459, 5.291, 14.024], [-5.208, 2.686, 14.023], [-8.038, 0.064, 14.015], [-10.795, -2.639, 14.023], [-3.409, 9.033, 13.992], [-6.183, 6.377, 14.04], [-8.941, 3.75, 14.053], [-11.732, 1.056, 14.022], [-4.292, -1.052, 13.963], [-7.117, -3.714, 13.998], [-9.824, 7.494, 14.035], [-0.569, 11.722, 14.007], [-2.101, -0.526, 12.581], [-3.049, 3.173, 12.562], [-5.862, 0.56, 12.577], [-8.644, -2.082, 12.578], [-11.344, -4.78, 12.566], [-4.019, 6.884, 12.585], [-6.785, 4.254, 12.584], [-9.591, 1.641, 12.575], [-0.324, 5.873, 12.566], [-4.937, 10.673, 12.572], [-7.68, 8.01, 12.574], [-10.444, 5.364, 12.58], [-1.245, 9.598, 12.573], [0.0, 0.0, 9.896], [-0.925, 3.737, 9.896], [-3.699, 1.068, 9.896], [-6.473, -1.602, 9.896], [-9.247, -4.271, 9.896], [-1.849, 7.474, 9.896], [-4.624, 4.805, 9.896], [-7.398, 2.136, 9.896], [-10.172, -0.534, 9.896], [-2.774, 11.212, 9.896], [-5.548, 8.542, 9.896], [-8.322, 5.873, 9.896], [-11.097, 3.203, 9.896], [-1.541, 1.602, 8.479], [-2.466, 5.339, 8.479], [-5.24, 2.669, 8.479], [-8.014, 0.0, 8.479], [-10.788, -2.669, 8.479], [-3.391, 9.076, 8.479], [-6.165, 6.407, 8.479], [-8.939, 3.737, 8.479], [-11.713, 1.068, 8.479], [-4.315, -1.068, 8.479], [-7.09, -3.737, 8.479], [-9.864, 7.474, 8.479], [-0.616, 11.746, 8.479], [-2.158, -0.534, 7.0], [-3.082, 3.203, 7.0], [-5.857, 0.534, 7.0], [-8.631, -2.136, 7.0], [-11.405, -4.805, 7.0], [-4.007, 6.941, 7.0], [-6.781, 4.271, 7.0], [-9.556, 1.602, 7.0], [-0.308, 5.873, 7.0], [-4.932, 10.678, 7.0], [-7.706, 8.008, 7.0], [-10.48, 5.339, 7.0], [-1.233, 9.61, 7.0]]}, "structure_after_dft": {"cell_A": [[0.0, 13.881, 0.0], [-12.021, -6.941, 0.0], [0.0, 0.0, 31.19]], "symbols": ["In", "In", "Se", "Se", "In", "In", "Se", "Se", "In", "In", "Se", "Se", "In", "In", "Se", "Se", "In", "In", "Se", "Se", "In", "In", "Se", "Se", "In", "In", "Se", "Se", "In", "In", "Se", "Se", "In", "In", "Se", "Se", "In", "In", "Se", "Se", "In", "In", "Se", "Se", "In", "In", "Se", "Se", "Te", "Te", "Te", "Te", "Te", "Te", "Te", "Te", "Te", "Te", "Te", "Te", "Te", "Ir", "Ir", "Ir", "Ir", "Ir", "Ir", "Ir", "Ir", "Ir", "Ir", "Ir", "Ir", "Ir", "Te", "Te", "Te", "Te", "Te", "Te", "Te", "Te", "Te", "Te", "Te", "Te", "Te", "Te", "Te", "Te", "Te", "Te", "Te", "Te", "Te", "Te", "Te", "Te", "Te", "Te", "Ir", "Ir", "Ir", "Ir", "Ir", "Ir", "Ir", "Ir", "Ir", "Ir", "Ir", "Ir", "Ir", "Te", "Te", "Te", "Te", "Te", "Te", "Te", "Te", "Te", "Te", "Te", "Te", "Te"], "positions_A": [[-14.611, 2.412, 22.965], [-14.589, 2.414, 20.182], [-14.619, 4.731, 24.23], [-14.616, 4.746, 18.926], [-10.617, 2.41, 22.93], [-10.619, 2.416, 20.138], [-10.615, 4.712, 24.227], [-10.613, 4.739, 18.866], [-12.61, 5.886, 22.955], [-12.602, 5.906, 20.172], [-12.619, 8.206, 24.213], [-12.635, 8.213, 18.882], [-14.636, 9.352, 22.948], [-14.639, 9.358, 20.161], [-14.612, 11.664, 24.224], [-14.631, 11.66, 18.866], [-8.618, 5.88, 22.954], [-8.621, 5.886, 20.166], [-8.627, 8.188, 24.237], [-8.6, 8.18, 18.852], [-10.61, 9.344, 22.927], [-10.607, 9.35, 20.136], [-10.624, 11.658, 24.199], [-10.62, 11.654, 18.85], [-12.623, 12.822, 22.922], [-12.621, 12.823, 20.129], [-12.605, 15.124, 24.22], [-12.613, 15.144, 18.853], [-4.609, 5.868, 22.966], [-4.595, 5.854, 20.183], [-4.598, 8.189, 24.229], [-4.568, 8.175, 18.93], [-6.616, 9.327, 22.962], [-6.606, 9.311, 20.179], [-6.623, 11.653, 24.219], [-6.601, 11.624, 18.914], [-8.618, 12.816, 22.932], [-8.624, 12.807, 20.145], [-8.624, 15.125, 24.216], [-8.61, 15.13, 18.876], [-4.614, 12.824, 22.97], [-4.616, 12.825, 20.188], [-4.614, 15.141, 24.238], [-4.636, 15.132, 18.896], [-6.619, 16.295, 22.962], [-6.627, 16.293, 20.178], [-6.62, 18.606, 24.24], [-6.618, 18.607, 18.894], [-0.01, -0.28, 15.567], [-0.896, 3.724, 15.43], [-3.393, 1.098, 15.376], [-6.486, -1.333, 15.376], [-9.447, -4.062, 15.402], [-2.018, 7.228, 15.377], [-4.669, 5.073, 15.609], [-7.014, 2.388, 15.584], [-10.034, -0.302, 15.581], [-2.892, 11.052, 15.352], [-5.804, 8.796, 15.57], [-8.41, 5.928, 15.31], [-11.073, 2.948, 15.435], [-1.131, 1.457, 13.961], [-2.696, 5.054, 13.912], [-4.868, 2.95, 14.064], [-7.963, 0.499, 14.073], [-10.843, -2.25, 14.001], [-3.682, 8.846, 13.996], [-6.163, 6.667, 14.077], [-8.821, 3.564, 14.053], [-11.796, 0.762, 13.956], [-4.264, -1.004, 13.983], [-7.238, -3.505, 14.05], [-10.104, 7.575, 14.018], [-0.626, 11.519, 14.053], [-2.021, -0.659, 12.611], [-2.796, 2.911, 12.481], [-5.72, 0.799, 12.694], [-8.622, -1.733, 12.674], [-11.237, -4.476, 12.534], [-4.09, 6.77, 12.467], [-6.67, 4.376, 12.7], [-9.732, 1.612, 12.515], [-0.61, 5.781, 12.456], [-5.025, 10.715, 12.628], [-7.831, 8.185, 12.681], [-10.477, 5.247, 12.701], [-1.39, 9.409, 12.706], [0.0, 0.0, 9.787], [-0.925, 3.737, 9.787], [-3.699, 1.068, 9.787], [-6.473, -1.602, 9.787], [-9.247, -4.271, 9.787], [-1.849, 7.474, 9.787], [-4.624, 4.805, 9.787], [-7.398, 2.136, 9.787], [-10.172, -0.534, 9.787], [-2.774, 11.212, 9.787], [-5.548, 8.542, 9.787], [-8.322, 5.873, 9.787], [-11.097, 3.203, 9.787], [-1.541, 1.602, 8.4], [-2.466, 5.339, 8.4], [-5.24, 2.669, 8.4], [-8.014, 0.0, 8.4], [-10.788, -2.669, 8.4], [-3.391, 9.076, 8.4], [-6.165, 6.407, 8.4], [-8.939, 3.737, 8.4], [-11.713, 1.068, 8.4], [-4.315, -1.068, 8.4], [-7.09, -3.737, 8.4], [-9.864, 7.474, 8.4], [-0.616, 11.746, 8.4], [-2.158, -0.534, 6.916], [-3.082, 3.203, 6.916], [-5.857, 0.534, 6.916], [-8.631, -2.136, 6.916], [-11.405, -4.805, 6.916], [-4.007, 6.941, 6.916], [-6.781, 4.271, 6.916], [-9.556, 1.602, 6.916], [-0.308, 5.873, 6.916], [-4.932, 10.678, 6.916], [-7.706, 8.008, 6.916], [-10.48, 5.339, 6.916], [-1.233, 9.61, 6.916]]}}], "notes_on_the_results": {"notes": ["in the first cell, the learned potential slid the contact's top layer out of its crystal's stacking, so a second start was made with that slide forbidden; once DFT had relaxed both freely, the second was 10.7 meV/Å² lower in energy, so the second is given", "in the second cell, the contact's top layer has distorted, by up to 0.47 Å, as in a charge density wave that fits this cell or by the sheet's pull, while the slab's bottom was held flat, so the barriers include any change that this makes in the contact"]}, "run_times": ["starting structure from the learned potential PET-MAD, 3 runs (10 to 126 atoms): 21 to 42 s each on 16 vCPUs (AMD EPYC).", "r²SCAN+rVV10 relaxation in our DFT code, 2 runs (10 atoms): 28 to 56 s each on 16 vCPUs (AMD EPYC, Intel Xeon).", "r²SCAN+rVV10 relaxation in our DFT code, 2 runs (126 atoms): 2,143 to 4,498 s each on 60 vCPUs (AMD EPYC).", "r²SCAN+rVV10 single point in our DFT code (126 atoms): 312 s on 60 vCPUs (AMD EPYC).", "r²SCAN+rVV10 single points on the whole and its two parts in our DFT code (126 atoms): 474 s on 60 vCPUs (AMD EPYC).", "r²SCAN+rVV10 single point in our DFT code (10 atoms): 78 s on 16 vCPUs (Intel Xeon).", "r²SCAN+rVV10 single points on the whole and its two parts in our DFT code (10 atoms): 57 s on 16 vCPUs (Intel Xeon).", "single point in r²SCAN+rVV10, in our DFT code (6 atoms): 58 s on 8 vCPUs (Intel Xeon).", "single point in r²SCAN+rVV10, in our DFT code (78 atoms): 654 s on 16 vCPUs (Intel Xeon)."]}